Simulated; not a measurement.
{"formula": "MnGaRhO6", "space_group": "P4_2nm", "property": "magnetocrystalline anisotropy and orbital moments", "method": {"name": "r²SCAN with spin–orbit coupling, by second variation with a local stand-in for r²SCAN's exchange–correlation kernel in the spins' response", "program": "dft", "known_error": "On 20 ferromagnetic metals in our tests, given their measured structures and orders, it had the measured easy direction for 15 and the anisotropy constant within a factor of two for 10, but another order can reverse its sign."}, "notes": ["The finest k-mesh has 1,728 points, with 105 empty bands and a smearing of 0.1 eV.", "An element's sites are numbered as they come in the structure.", "The remaining notes are on the crystal's structure and ground state.", "r²SCAN+U can choose the wrong magnetic order, or give one to a crystal that really has none."], "caution": "The crystal's structure or ground state is in some doubt; see the notes after the results.", "structure": {"cell": {"a": 4.468, "c": 8.934}, "sites": [["Mn", "2a", 0, 0, 0], ["Ga", "2a", 0, 0, 0.3317], ["Rh", "2a", 0, 0, 0.6653], ["O", "4c", 0.1902, 0.1902, 0.8372], ["O", "4c", 0.1938, 0.1938, 0.1624], ["O", "4c", 0.1987, 0.1987, 0.4981]], "relaxed_in": "r²SCAN+U (U = 1.7 eV on Mn)", "starting_structure": "a calculated one from the Alexandria database"}, "values": {"anisotropy_constant_MJ_per_m3": null}, "ground_state": {"method": "r²SCAN+U", "program": "dft", "energy_above_hull_meV_per_atom": 53, "magnetic_order": "ferrimagnetic"}, "notes_on_the_results": {"notes": ["None of the figures below is given as a value, since it is an oxide or a halide that comes out as a metal, which is often false and then spoils the anisotropy.", "Spin–orbit coupling is added to the collinear state by second variation. In r²SCAN the spin moments within atomic spheres are Mn 2.45, Rh −0.77, O1 −0.14, O2 −0.10, O3 −0.15 μB. This calculation leaves out the U, so its moments and gap differ from the ground state's. The net spin moment gives μ₀M = 0.13 T. The magnetic atoms are taken to be those of Mn and Rh.", "The easy axis comes out as c. Spins at right angles to it, along a, cost 1.09 meV per magnetic atom more, so K = 3.93 MJ/m³, to within about 0.04 from the k-points and their smearing.", "Orbital moments within atomic spheres, in second variation, with the spins along c and then along a, and positive where parallel to the atom's spin: Mn −0.018 and −0.016; Rh 0.036 and 0.020; O1 0.006 and 0.003; O2 0.006 and 0.001; O3 0.004 and 0.005 μB.", "In the calculated order, spins are opposed in all of the Mn–Rh pairs at 2.99 Å and in all at 3.49 Å. The real crystal's pattern can be another.", "The remaining notes are on the crystal's structure and ground state.", "The crystal comes out as a metal with its U, which suits insulators: a U favours moments, and an order of charges or orbitals that would open a gap can be missed.", "The ground state leaves out spin–orbit coupling, which is strong on Rh, and can change or remove the moments, and with them the order and any gap."]}, "run_times": {"this_property": ["r²SCAN single point with force-theorem magnetic anisotropy, 2 runs (18 atoms, 216 k-points, spin-polarised): 54 s and 2.8 min (1,728-point k-mesh for the non-self-consistent bands) on 16 vCPUs (AMD EPYC).", "pymatgen, Ewald sums of magnetic dipoles: 1 s on 4 vCPUs (Intel Xeon).", "Together these used 60 vCPU-minutes."]}}